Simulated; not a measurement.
{"formula": "NaCeSn2Br8", "space_group": "P2/m", "property": "effective masses", "method": {"name": "r²SCAN+U without spin–orbit coupling or phonons, as the bare bands' conductivity masses, averaged over each edge's carriers at 300 K", "program": "The DFT code and BoltzTraP2 26.3.1"}, "notes": ["A carrier's mass is the harmonic mean over directions.", "The distance to the next band is the least at one k-point, among the states within 0.1 eV of the edge.", "A density-of-states mass is that of one band with both spins which would hold as many carriers.", "Spin–orbit coupling on its heavy atoms can change the masses markedly.", "The moments are held in their order, which a real crystal may have lost at 300 K. Another order, even of nearly the same energy, can halve or double a heavy mass.", "Values are capped at 50 mₑ. A heavier mass is only rough, and the interpolation's noise can make it far too light.", "These masses can depend strongly on the U, and with the same U two codes differed by a quarter in one of our tests. Real carriers in such a crystal may hop as small polarons, which are left out.", "Coordinates of k are in the reciprocal axes of the conventional cell.", "The remaining notes are on the crystal's structure and ground state.", "In our tests on UO₂, CeO₂ and CeF₃, the gap in r²SCAN+U was about 1 to 3 eV too narrow (against the measured gaps in Chen and Kaltsoyannis, J. Phys. Chem. C 126, 11426, 2022; Lukens et al., Chemical Science, 2023; and Itoh et al., Journal of Luminescence, 2009).", "r²SCAN+U can choose the wrong magnetic order, or give one to a crystal that really has none."], "caution": "Some of these results are doubtful; see the notes after them.", "structure": {"cell": {"a": 6.77, "b": 8.775, "c": 7.144, "beta": 91.1}, "sites": [["Na", "1a", 0, 0, 0], ["Ce", "1b", 0, 0.5, 0], ["Sn", "2l", 0.5, 0.2395, 0.5], ["Br", "2m", 0.2645, 0, 0.6528], ["Br", "2n", 0.2407, 0.5, 0.665], ["Br", "4o", 0.2423, 0.2511, 0.1541]], "relaxed_in": "r²SCAN+U (U = 1 eV on Ce)", "starting_structure": "a calculated one from the Alexandria database"}, "values": {"electron_mass_mₑ": 34, "electron_masses_by_direction_mₑ": {"along [101]": 17, "at 4° from [10−1]": 44, "along b": "over 50"}, "electron_density_of_states_mass_mₑ": 15, "effective_density_of_conduction_states_at_300_K_per_cm3": 1.5e+21, "conduction_bottom_at": "zone-boundary point k = (0.5, 0.5, −0.5)", "distance_to_the_next_conduction_band_of_its_spin_eV": 0.0, "distance_to_the_conduction_bottom_of_the_other_spin_eV": 0.72, "hole_mass_mₑ": "over 50", "hole_masses_by_direction_mₑ": {"at 4° from [101]": "over 50", "along [10−1]": "over 50", "along b": "over 50"}, "hole_density_of_states_mass_mₑ": 19, "effective_density_of_valence_states_at_300_K_per_cm3": 2.1e+21, "valence_top_at": "zone-boundary point k = (0, 0.5, 0.5)", "distance_to_the_next_valence_band_of_its_spin_eV": 0.16, "distance_to_the_valence_top_of_the_other_spin_eV": 0.16}, "ground_state": {"method": "r²SCAN+U", "program": "dft", "energy_above_hull_meV_per_atom": 35, "magnetic_order": "ferromagnetic", "kind_of_order_is_decided_in_this_method": false}, "notes_on_the_results": {"notes": ["Electrons, whose edge lies at the zone-boundary point k = (0.5, 0.5, −0.5): 16.8 mₑ along [101], 43.7 at 4° from [10−1] and 170 along b, with a harmonic mean of 33.9. Their density-of-states mass, that of one band with both spins which would hold as many carriers as all their valleys do, is 15.0 mₑ. At the edge's own wavevector, the next band of its spin lies 0.03 eV higher. Among the states within 0.1 eV of the edge, that vertical distance falls to zero. The other spin's edge lies about 0.72 eV higher.", "The valence band comes within 0.02 eV of its top at the zone-boundary point k = (0.5, 0.5, −0.5) too.", "Holes, whose edge lies at the zone-boundary point k = (0, 0.5, 0.5): 2400 mₑ at 4° from [101], 5400 along [10−1] and 28000 along b, with a harmonic mean of 4700. Their band comes within 0.02 eV of that edge at the zone-boundary point k = (0.5, 0.5, −0.5), where the gap counts as direct. Their density-of-states mass, that of one band with both spins which would hold as many carriers as all their valleys do, is 19.3 mₑ. At the edge's own wavevector, the next band of its spin lies 0.29 eV lower. Among the states within 0.1 eV of the edge, that vertical distance falls to about 0.16 eV. The other spin's edge lies about 0.16 eV lower.", "HSE06 puts the conduction bottom at zone-boundary point k = (0, 0, 0.5), so the electrons' masses may differ from these.", "HSE06 puts the valence top at zone-boundary point k = (0.5, 0.5, 0), so the holes' masses may differ from these.", "The conduction band may be cerium's 4f, which r²SCAN misplaces.", "The remaining notes are on the crystal's structure and ground state.", "The magnetic order is undecided, since the lowest states are too close to rank with confidence."], "on_the_method": {"known_error": "We have no test on magnets or on bands as narrow as its electrons' and holes', whose masses depend strongly on the functional and the U, and whose real carriers often hop as small polarons."}}, "run_times": {"this_property": ["r²SCAN+U single point with band energies, 6 runs (12 atoms, 108 k-points, spin-polarised): from 57 s (bands at 1 k-point) to 4.5 min (bands at 320 k-points) on 16 vCPUs (Intel Xeon), summing to 13 min.", "BoltzTraP2, band interpolation and Boltzmann transport (12 atoms, 8 bands, 281 irreducible k-points): 3 s on 4 vCPUs (AMD EPYC).", "Together these used 3.4 vCPU-hours."]}}